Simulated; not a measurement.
{"formula": "MnSc2S4", "space_group": "C2/m", "property": "electronic permittivity and Born charges", "method": {"name": "HSE06 perturbation theory, with the ions held, on the structure from r²SCAN, in its magnetic order", "program": "dft", "known_error": "In our tests of HSE06 on 15 magnetic insulators, beside four in which it gave no value or didn't finish, the electronic permittivity was typically 6% from the measured one, and no crystal's mean error was much over 10%, except in two compounds of Eu, whose values were 20 and 51% too high."}, "notes": ["The indices and the reflectance, at normal incidence, hold well below the gap and above the vibrations, and the polarisability is by Clausius and Mossotti's relation. A single permittivity is a mean over directions, and the single index and the reflectance follow from the mean electronic permittivity. The principal indices are listed lowest first, and the birefringence is their spread.", "Tensors have x along a and y in the plane of a and b, and a Born tensor is that of the atom at its site's listed position, with a row for each direction of the field. An element's sites are numbered in the structure's order.", "The structure's stability wasn't tested in HSE06.", "The remaining notes are on the crystal's structure and ground state.", "A non-collinear magnetic order, of which none was calculated, may be lower.", "r²SCAN can choose the wrong magnetic order, or give one to a crystal that really has none."], "caution": "Some of these results are doubtful; see the notes after them.", "values": {"electronic_permittivity": 6.58, "refractive_index": 2.57, "principal_refractive_indices": [2.474, 2.6, 2.621], "birefringence": 0.147, "reflectance_below_the_gap": 0.193, "electronic_polarisability_Å3_per_formula_unit": 22.0, "electronic_permittivity_tensor": [[6.14, 0, -0.1], [0, 6.87, 0], [-0.1, 0, 6.75]], "born_charges_e": [{"site": "Mn", "mean": 2.72, "tensor": [[2.93, 0, 0.73], [0, 2.57, 0], [0.61, 0, 2.65]]}, {"site": "Sc", "mean": 3.54, "tensor": [[2.73, 0, -0.68], [0, 4.11, 0], [-0.6, 0, 3.8]]}, {"site": "S1", "mean": -2.32, "tensor": [[-1.54, 0, 0], [0, -2.52, 0], [0.02, 0, -2.89]]}, {"site": "S2", "mean": -2.58, "tensor": [[-2.65, 0, 0.32], [0, -2.88, 0], [0.28, 0, -2.23]]}]}, "structure": {"cell": {"a": 13.565, "b": 3.679, "c": 6.418, "beta": 117.73}, "sites": [["Mn", "2a", 0, 0, 0], ["Sc", "4i", 0.2681, 0, 0.2779], ["S", "4i", 0.1241, 0, 0.4402], ["S", "4i", 0.3662, 0, 0.0175]], "relaxed_in": "r²SCAN", "starting_structure": "a calculated one from the Alexandria database"}, "ground_state": {"method": "r²SCAN", "program": "dft", "energy_above_hull_meV_per_atom": 35, "magnetic_order": "antiferromagnetic"}, "notes_on_the_results": {"notes": ["Where the gap without exact exchange is narrow or closed, as it is here, HSE06's electronic permittivity can be far off.", "The remaining notes are on the crystal's structure and ground state.", "The crystal lies 35 meV per atom above another structure of this formula, a measured one (COD 1532031) in space group Fd-3m.", "Without a U, the gap in r²SCAN of a compound with moments on an open d shell can be several times too narrow."]}, "run_times": {"this_property": ["HSE06 single point (14 atoms, 30 k-points, spin-polarised): 27 s on 16 vCPUs (Intel Xeon).", "HSE06 DFPT permittivity and Born charges with their ground state (14 atoms, 30 k-points, further k-points of its own for the field's response, spin-polarised): 6.5 min on 32 vCPUs (Intel Xeon).", "Together these used 3.6 vCPU-hours."]}}